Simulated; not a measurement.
{"formula": "TiPd2Bi", "space_group": "P4/mmm", "property": "Bader charges", "method": {"name": "r²SCAN, with Bader's analysis of the density", "program": "our DFT code", "known_error": "In our tests on over 100 crystals, our DFT code's and VASP's mean charges of an element differed by 0.01 e in the median, and by about 0.3 e at most, in perchlorates, where our DFT code's match a calculation with all the electrons."}, "notes": ["A Bader charge is not an oxidation state: in a salt it's usually smaller, and in an alloy it also counts how the atoms share the space.", "Our own script averages the atoms' charges, and gives any maximum of the density on a bond between two like atoms of a non-metal or metalloid to those atoms.", "Electrons between the atoms, as in an electride, count as an atom's unless the density has a maximum there.", "The values leave out spin–orbit coupling."], "values": {"mean_charges_e": {"Ti": 1.54, "Pd": -0.83, "Bi": 0.13}, "mean_basin_volumes_Å3": {"Ti": 10.3, "Pd": 19.9, "Bi": 23.4}}, "structure": {"cell": {"a": 3.384, "c": 6.409}, "sites": [["Ti", "1a", 0, 0, 0], ["Pd", "2h", 0.5, 0.5, 0.2079], ["Bi", "1b", 0, 0, 0.5]], "relaxed_in": "r²SCAN", "starting_structure": "a calculated one from the Alexandria database"}, "ground_state": {"method": "r²SCAN", "program": "our DFT code", "energy_above_hull_meV_per_atom": 77, "magnetic_order": "none"}, "run_times": {"this_property": ["Our DFT code, r²SCAN single point with Bader charges (4 atoms, 2,744 k-points): 18 s on 4 vCPUs (AMD EPYC)."]}}